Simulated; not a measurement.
{"formula": "BaSrMgBi2", "space_group": "Cmc2_1", "property": "second-order optical susceptibility", "method": {"name": "r²SCAN perturbation theory to third order, for the electrons at low frequency with the ions held, on the structure from r²SCAN+rVV10", "program": "The DFT code, with our own scripts for the figures over directions", "known_error": "In our tests on CdTe, ZnGeP₂, GaAs and ZnO, whose gaps in r²SCAN are under 1.5 eV, the largest entries were 1.2, 1.2, 1.35 and 3.2 times those measured with infrared light (ZnO's by Zu et al., arXiv:2304.14532), and a smaller entry was far rougher."}, "notes": ["The response has local fields but no excitons, and keeps r²SCAN's own gap, which is about 0.8 eV on its k-mesh, though a mesh can miss the band edges.", "d is half of χ⁽²⁾, in Voigt's notation with x, y and z along a, b and c. Symmetry, and Kleinman's at low frequency, gives the entries that aren't listed, and all change sign in the inverted crystal.", "A powder's d is Kurtz and Perry's root mean square over orientations, which ignores phase matching. The largest d is a size, without its sign.", "If spin–orbit coupling, which this response leaves out, makes the real gap narrower than r²SCAN's is without it, the electrons' response is probably larger, and if it closes or inverts the gap these values don't hold.", "The tests that give the known error had no compound of Bi.", "The remaining notes are on the crystal's structure and ground state.", "The ground state's two gaps alone don't show whether spin–orbit coupling has inverted the bands.", "Without spin–orbit coupling, the gap in r²SCAN+rVV10 of a compound of Pb, Bi or Po can be far wider than the real one, as it is in PbTe and Bi₂Te₃.", "With spin–orbit coupling a gap in r²SCAN+rVV10 is usually too narrow, unless the bands are inverted, so it needn't be nearer the real one than the gap without."], "structure": {"cell": {"a": 4.951, "b": 18.918, "c": 7.881}, "sites": [["Ba", "4a", 0, 0.201, 0], ["Sr", "4a", 0, 0.0228, 0.3029], ["Mg", "4a", 0, 0.4067, 0.1404], ["Bi", "4a", 0, 0.1667, 0.5471], ["Bi", "4a", 0, 0.4382, 0.5183]], "relaxed_in": "r²SCAN+rVV10", "starting_structure": "a guess, made by putting other elements into another crystal's structure, and relaxing or resizing it with learned potentials"}, "values": {"powder_d_pm_per_V": 14.1, "largest_d_with_pump_and_harmonic_polarised_alike_pm_per_V": 21.8, "light_polarised_for_that_d": "at θ = 59° from z and φ = 90° from x", "d_pm_per_V": {"d32": 21.1, "d33": -16.3, "d31": -4.55}, "refractive_indices_for_light_polarised": {"along a": 3.227, "along b": 3.195, "along c": 3.18}, "miller_ratio_pm_per_V": 0.018}, "ground_state": {"method": "r²SCAN+rVV10", "program": "dft", "energy_above_hull_meV_per_atom": 0, "magnetic_order": "none"}, "notes_on_the_results": {"notes": ["Miller's ratio is the powder's d over the cube of the mean linear susceptibility. The run bounds its own numerical error at 0.17 pm/V in an entry of d."]}, "run_times": {"this_property": ["r²SCAN DFPT Raman tensors and χ⁽²⁾ with their ground state (10 atoms, 75 k-points, 1,352-point k-mesh for the density and further k-points of its own for the field's response): 26 min on 16 vCPUs (AMD EPYC)."]}}